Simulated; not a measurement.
{"subject": "A step of wet etching: the B–O bond of B(OH)₂–OSi(OH)₃, attacked in water by water, helped by F⁻, with 3 further water molecules", "context": "The cluster is a free molecule that stands for one site of borosilicate glass, with no lattice to hold it. The etchant is met in ammonium fluoride. Clusters and etchants are crossed systematically, so this needn't be a workable etch, and one step's rate isn't a film's etch rate.", "cluster_smiles": "O[Si](O)(O)[O:2][B:1](O)O", "etchant_smiles": "[OH2:3].[F-]", "numbered_atoms": "1 is the centre, 2 leaves it, and 3 or an atom like it attacks. Protons on N, O, S and halogens are free to move, so the names are of the starting forms.", "total_charge": -1, "method": {"search": "A learned potential (OrbMol-v2), with a correction for the solvent that we fitted to DFT, searched at random for the complexes, intermediates and saddles, with protons passing directly or by way of the other molecules. It kept only paths on which the named etchant breaks the named bond, though a water may bind the centre too, and which leave the cluster's other bonds whole. So an attack by another of the molecules, on another bond or on a capping group may be faster. Most of that search ran on a quicker network that we taught to copy the potential, which then refined the lowest. All structures are closed shells, so no path by way of radicals, or of the solid's own electrons and holes, was searched.", "structures_and_vibrations": "B3LYP-D4 in PySCF, in a C-PCM continuum of water with SMD's radii (but at least 2 Å for metals), then converged the lowest candidates, followed each saddle downhill to both its ends by relaxations in short steps, and gave the vibrations, by differences of its forces. Its basis is def2-SVP on H to F, and def2-TZVP on heavier atoms without the main groups' f functions, with diffuse functions on N, chalcogens and halogens. Every structure, vibration and energy here is from DFT or beyond. ", "energies": "Final energies are single points by PySCF, in the def2-TZVPD basis with density fitting, in SMD's continuum of water at 25 °C, with SMD18's radii for Br and I and at least 2 Å for each metal. Elements past Kr have def2's scalar-relativistic core potentials, and there is no other relativity, no spin–orbit coupling and no counterpoise correction. The second continuum is C-PCM, with 1.2 times the van der Waals radii (1.32 Å for H, and at least 2.4 Å for metals) and no surface tensions. The values in a vacuum are on the same structures. There most ions with two or more negative charges don't bind their last electrons, which only the basis holds in. CCSD(T) is a composite estimate of its basis limit in a vacuum, with ωB97M-V's solvation energy added: Hartree–Fock in quadruple zeta, MP2's correlation extrapolated from triple and quadruple zeta (both by PySCF), and Psi4's DLPNO-CCSD(T) less its local MP2 in triple zeta, with its normal cut-offs, but for a tight one on pairs and looser ones on triples. The bases are jun-cc-pV(n+d)Z for H, B to F and Al to Cl, cc-pwCVnZ for the d block, and aug-cc-pwCVnZ less its highest diffuse shell for the heavier p block, with core potentials from Cu on. The d block's outer cores and the heavier p block's d shells are correlated, and other cores are frozen. On 14 small reactions of ours, the local approximation was 0.014 eV (0.6% of their mean size) from canonical CCSD(T) on average, and at most 0.04 eV (3%), and bound every complex a little too weakly.", "charges_and_bond_orders": "Charges, Wiberg's bond orders (both in intrinsic atomic orbitals) and frontier levels are ωB97M-V's in SMD. Atoms are numbered by their lines in that point's own structure, and angles are in degrees.", "free_energies": "A free energy adds to each method's energy the zero-point and thermal terms of a rigid rotor and harmonic oscillator, with Grimme's free-rotor entropy for soft modes, at 1 mol/L. Each state is the lowest arrangement that was found for it, with no symmetry number or entropy of conformers, so values are for one bond. Changes of conformer and of hydrogen bonds, the moves of protons away from an intermediate's centre or within the reactants' and products' complexes, and a metal's uptake of water are all taken to be fast.", "barriers_and_rates": "The barrier is the largest rise in free energy along the path, from the separate reactants, their complex, or any intermediate that is reached before that rise's top. B3LYP-D4, with estimated thermal terms, judges which minima off the path are so reached. But where such a minimum seemed deep enough to raise the barrier, and its way in lay within about 30 kJ/mol of that top, ωB97M-V at 25 °C settles it for all methods. Every method's barrier is along the path that is lowest by ωB97M-V, which needn't be its own lowest. Rates are Eyring's, with no tunnelling or recrossing. The continuum is that of pure water at 25 °C at every temperature, which is a rough stand-in for a hot or concentrated bath, and its own entropy is counted in the energy. Bringing molecules together costs a gas's entropy here, so a barrier from the separate reactants probably grows too fast with temperature, by roughly 15 kJ/mol in 100 K, and these rates give no reliable activation energy."}, "known_errors": "These calculations missed their check against measurements, in every method. On 31 measured rates of molecules in water, ωB97M-V's barriers are 13 kJ/mol (17%) off on average, which is over a hundredfold in rate. It orders 49 of 53 clearly different pairs of molecules' rates rightly, but its differences are about as far off as the measured ones are large. Against 19 etch rates of Si, Ge and their compounds, each taken as one site's barrier, it's 27 kJ/mol (30%) off, and orders only 16 of 21 clear pairs rightly, so it doesn't predict selectivities. Its 22 activation energies are 30 kJ/mol (51%) too low on average. No molecule tested an oxidation, fluoride's attack on Si, or any bond of Si or Ge but Si–O, and nothing tested HfO₂, ZrO₂, a low-k film or any III–V compound but AlN. For four reactions of fluoroborates, ωB97M-V's barriers are 16 kJ/mol (17%) off on average. Water's own path also runs in such a bath, so a barrier above water's doesn't mean that this etchant slows the step. In our own tests, three new searches in place of the one, with an earlier and less thorough way of following them up, moved 102 barriers by 4 kJ/mol (6%) on average, 13 of them by over 10, and by at most 26. Converging and vibrating the structures again in a triple-zeta basis on every atom moved 21 smaller cases' barriers by 1.2 kJ/mol (1.4%) on average, and by at most 4. The forces leave out the grid's response. Adding it, on a finer grid, moved 34 structures' free energies by 0.3 kJ/mol on average (0.4% of a typical barrier), and by at most 3.", "separate_reactants": {"about": "The zero of every level is the cluster alone at 1 mol/L, and the etchant together with its waters at 1 mol/L, each in the continuum. The etchant's waters are arranged as in a further search, for forms with fewer hydrogen bonds, whose softer vibrations lower the free energy. ", "cluster": {"centre": "B2", "centre's_charge": 0.99, "centre's_neighbours": [{"atoms": "B2–O4", "group": "O(Si), which leaves", "length_ang": 1.375, "bond_order": 0.94, "charge": -0.89, "hydrogen_bonds_accepted": 0}, {"atoms": "B2–O1", "group": "OH", "length_ang": 1.367, "bond_order": 1.01, "charge": -0.75, "hydrogen_bonds_accepted": 0, "angle_from_the_leaving_atom": 121}, {"atoms": "B2–O3", "group": "OH", "length_ang": 1.369, "bond_order": 1.0, "charge": -0.75, "hydrogen_bonds_accepted": 0, "angle_from_the_leaving_atom": 119}], "highest_filled_eV": -11.565, "lowest_empty_eV": 0.49}, "etchant_with_its_waters": {"molecules": "F⁻ + 4 H₂O", "highest_filled_eV": -11.175, "imaginary_modes_counted_as_real_per_cm": ["52i", "10i"]}}, "mechanism": "associative: the centre takes a new group, and the bond breaks afterwards", "lowest_path_found": [{"point": "the reactants' complex", "molecules": "BSiH₅O₆ + F⁻ + 4 H₂O", "free_energy_at_25_C_kJ_per_mol": {"ωB97M-V": 21.4, "PBE0-D3(BJ)": 14.3, "r²SCAN-D4": 10.2, "LC-ωPBE-D3(BJ)": 26.5, "ωB97M-V in C-PCM": 8.6}, "energy_without_thermal_terms_by_ωB97M-V_kJ_per_mol": -69.3, "centre": "B6", "centre's_charge": 0.96, "centre's_neighbours": [{"atoms": "B6–O5", "group": "O(Si), which leaves", "length_ang": 1.369, "bond_order": 0.96, "charge": -0.87, "hydrogen_bonds_accepted": 0}, {"atoms": "B6–O7", "group": "OH", "length_ang": 1.385, "bond_order": 0.96, "charge": -0.72, "hydrogen_bonds_accepted": 1, "angle_from_the_leaving_atom": 115}, {"atoms": "B6–O8", "group": "OH", "length_ang": 1.357, "bond_order": 1.07, "charge": -0.77, "hydrogen_bonds_accepted": 0, "angle_from_the_leaving_atom": 125}]}, {"point": "saddle 1", "what": "Between the two ends of its descents, B6–O11 forms.", "unstable_mode_per_cm": "223i", "that_mode_mostly_changes": ["B6–O11"], "free_energy_at_25_C_kJ_per_mol": {"ωB97M-V": 42.5, "PBE0-D3(BJ)": 43.0, "r²SCAN-D4": 33.8, "LC-ωPBE-D3(BJ)": 51.0, "ωB97M-V in C-PCM": 35.6}, "energy_without_thermal_terms_by_ωB97M-V_kJ_per_mol": -50.9, "centre": "B6", "centre's_charge": 0.91, "centre's_neighbours": [{"atoms": "B6–O5", "group": "O(Si), which leaves", "length_ang": 1.398, "bond_order": 0.9, "charge": -0.89, "hydrogen_bonds_accepted": 0}, {"atoms": "B6–O7", "group": "OH", "length_ang": 1.402, "bond_order": 0.91, "charge": -0.74, "hydrogen_bonds_accepted": 1, "angle_from_the_leaving_atom": 114}, {"atoms": "B6–O8", "group": "OH", "length_ang": 1.399, "bond_order": 0.94, "charge": -0.77, "hydrogen_bonds_accepted": 0, "angle_from_the_leaving_atom": 121}, {"atoms": "B6–O11", "group": "OH₂", "length_ang": 1.999, "bond_order": 0.28, "charge": -0.71, "hydrogen_bonds_accepted": 0, "angle_from_the_leaving_atom": 102}]}, {"point": "intermediate 1", "what": "an adduct", "molecules": "BSiH₇O₇ + F⁻ + 3 H₂O", "free_energy_at_25_C_kJ_per_mol": {"ωB97M-V": 39.1, "PBE0-D3(BJ)": 36.3, "r²SCAN-D4": 28.2, "LC-ωPBE-D3(BJ)": 42.6, "ωB97M-V in C-PCM": 33.7}, "energy_without_thermal_terms_by_ωB97M-V_kJ_per_mol": -60.0, "centre": "B6", "centre's_charge": 0.89, "centre's_neighbours": [{"atoms": "B6–O5", "group": "O(Si), which leaves", "length_ang": 1.467, "bond_order": 0.77, "charge": -0.9, "hydrogen_bonds_accepted": 1}, {"atoms": "B6–O7", "group": "OH", "length_ang": 1.432, "bond_order": 0.86, "charge": -0.8, "hydrogen_bonds_accepted": 0, "angle_from_the_leaving_atom": 109}, {"atoms": "B6–O8", "group": "OH", "length_ang": 1.438, "bond_order": 0.86, "charge": -0.81, "hydrogen_bonds_accepted": 0, "angle_from_the_leaving_atom": 115}, {"atoms": "B6–O11", "group": "OH₂", "length_ang": 1.605, "bond_order": 0.54, "charge": -0.65, "hydrogen_bonds_accepted": 0, "angle_from_the_leaving_atom": 107}]}, {"point": "saddle 2", "what": "Between the two ends of its descents, H24 moves from O8 to O12.", "unstable_mode_per_cm": "651i", "that_mode_mostly_changes": ["O8–H24", "O12–H24"], "free_energy_at_25_C_kJ_per_mol": {"ωB97M-V": 49.0, "PBE0-D3(BJ)": 38.4, "r²SCAN-D4": 29.3, "LC-ωPBE-D3(BJ)": 48.5, "ωB97M-V in C-PCM": 41.2}, "energy_without_thermal_terms_by_ωB97M-V_kJ_per_mol": -45.0, "centre": "B6", "centre's_charge": 0.9, "centre's_neighbours": [{"atoms": "B6–O5", "group": "O(Si), which leaves", "length_ang": 1.457, "bond_order": 0.79, "charge": -0.91, "hydrogen_bonds_accepted": 0}, {"atoms": "B6–O7", "group": "OH", "length_ang": 1.444, "bond_order": 0.86, "charge": -0.81, "hydrogen_bonds_accepted": 0, "angle_from_the_leaving_atom": 114}, {"atoms": "B6–O8", "group": "OH₂", "length_ang": 1.541, "bond_order": 0.63, "charge": -0.68, "hydrogen_bonds_accepted": 0, "angle_from_the_leaving_atom": 104}, {"atoms": "B6–O11", "group": "OH", "length_ang": 1.476, "bond_order": 0.76, "charge": -0.76, "hydrogen_bonds_accepted": 2, "angle_from_the_leaving_atom": 111}], "other_changing_bonds": [{"atoms": "O8–H24", "length_ang": 1.209, "bond_order": 0.41}, {"atoms": "O12–H24", "length_ang": 1.21, "bond_order": 0.42}]}, {"point": "intermediate 2", "what": "an adduct", "molecules": "BSiH₆O₇⁻ + HF + 3 H₂O", "free_energy_at_25_C_kJ_per_mol": {"ωB97M-V": 38.1, "PBE0-D3(BJ)": 32.5, "r²SCAN-D4": 27.9, "LC-ωPBE-D3(BJ)": 40.2, "ωB97M-V in C-PCM": 23.9}, "energy_without_thermal_terms_by_ωB97M-V_kJ_per_mol": -53.5, "centre": "B6", "centre's_charge": 0.88, "centre's_neighbours": [{"atoms": "B6–O5", "group": "O(Si), which leaves", "length_ang": 1.456, "bond_order": 0.79, "charge": -0.92, "hydrogen_bonds_accepted": 0}, {"atoms": "B6–O7", "group": "OH", "length_ang": 1.478, "bond_order": 0.76, "charge": -0.76, "hydrogen_bonds_accepted": 2, "angle_from_the_leaving_atom": 108}, {"atoms": "B6–O8", "group": "OH", "length_ang": 1.467, "bond_order": 0.8, "charge": -0.76, "hydrogen_bonds_accepted": 1, "angle_from_the_leaving_atom": 109}, {"atoms": "B6–O12", "group": "OH", "length_ang": 1.51, "bond_order": 0.69, "charge": -0.7, "hydrogen_bonds_accepted": 1, "angle_from_the_leaving_atom": 110}]}, {"point": "saddle 3", "what": "Between the two ends of its descents, B6–O5 breaks and H19 moves from F10 to O5.", "unstable_mode_per_cm": "172i", "that_mode_mostly_changes": ["F10–H19", "O5–H19"], "free_energy_at_25_C_kJ_per_mol": {"ωB97M-V": 58.8, "PBE0-D3(BJ)": 56.5, "r²SCAN-D4": 46.1, "LC-ωPBE-D3(BJ)": 64.5, "ωB97M-V in C-PCM": 51.6}, "energy_without_thermal_terms_by_ωB97M-V_kJ_per_mol": -34.8, "centre": "B6", "centre's_charge": 0.88, "centre's_neighbours": [{"atoms": "B6–O5", "group": "OH(Si), which leaves", "length_ang": 1.672, "bond_order": 0.49, "charge": -0.84, "hydrogen_bonds_accepted": 0}, {"atoms": "B6–O7", "group": "OH", "length_ang": 1.44, "bond_order": 0.85, "charge": -0.79, "hydrogen_bonds_accepted": 0, "angle_from_the_leaving_atom": 105}, {"atoms": "B6–O8", "group": "OH", "length_ang": 1.438, "bond_order": 0.83, "charge": -0.78, "hydrogen_bonds_accepted": 1, "angle_from_the_leaving_atom": 107}, {"atoms": "B6–O9", "group": "OH", "length_ang": 1.432, "bond_order": 0.87, "charge": -0.8, "hydrogen_bonds_accepted": 0, "angle_from_the_leaving_atom": 105}], "other_changing_bonds": [{"atoms": "O5–H19", "length_ang": 1.145, "bond_order": 0.47}, {"atoms": "F10–H19", "length_ang": 1.217, "bond_order": 0.34}]}, {"point": "the products' complex", "molecules": "SiH₄O₄ + BH₃O₃ + F⁻ + 3 H₂O", "free_energy_at_25_C_kJ_per_mol": {"ωB97M-V": 21.4, "PBE0-D3(BJ)": 12.3, "r²SCAN-D4": 7.2, "LC-ωPBE-D3(BJ)": 26.8, "ωB97M-V in C-PCM": 11.9}, "energy_without_thermal_terms_by_ωB97M-V_kJ_per_mol": -70.4, "centre": "B6", "centre's_charge": 0.96, "centre's_neighbours": [{"atoms": "B6–O5", "group": "OH(Si), which leaves", "length_ang": 4.288, "bond_order": 0, "charge": -0.95, "hydrogen_bonds_accepted": 0}, {"atoms": "B6–O7", "group": "OH", "length_ang": 1.379, "bond_order": 0.98, "charge": -0.76, "hydrogen_bonds_accepted": 0}, {"atoms": "B6–O8", "group": "OH", "length_ang": 1.367, "bond_order": 1.02, "charge": -0.77, "hydrogen_bonds_accepted": 0}, {"atoms": "B6–O11", "group": "OH", "length_ang": 1.372, "bond_order": 0.99, "charge": -0.76, "hydrogen_bonds_accepted": 1}]}], "barrier": {"at_25_C_kJ_per_mol": {"ωB97M-V": 58.8, "PBE0-D3(BJ)": 56.5, "r²SCAN-D4": 46.1, "LC-ωPBE-D3(BJ)": 64.5, "ωB97M-V in C-PCM": 51.6}, "range_over_the_methods_kJ_per_mol": 18.4, "that_range_as_percent_of_ωB97M-V's_barrier": 31, "by_ωB97M-V_it_runs": "from the separate reactants to saddle 3", "its_parts_by_ωB97M-V_kJ_per_mol": {"energy_in_a_vacuum": -106.5, "the_continuum": 71.7, "zero_point_energy": 16.3, "thermal_enthalpy": -13.8, "minus_T_times_entropy": 91.0}, "the_same_rise_by_the_structures'_B3LYP-D4_kJ_per_mol": 57.8}, "rates": [{"celsius": 25, "barrier_by_ωB97M-V_kJ_per_mol": 58.8, "log10_of_the_rate_per_second_with_1_mol_per_L_of_etchant": {"ωB97M-V": 2.5, "PBE0-D3(BJ)": 2.9, "r²SCAN-D4": 4.7, "LC-ωPBE-D3(BJ)": 1.5, "ωB97M-V in C-PCM": 3.8}, "log10_of_the_dilute_rate_constant_from_the_separate_reactants_by_ωB97M-V_L_per_mol_s": 2.5}, {"celsius": 80, "barrier_by_ωB97M-V_kJ_per_mol": 73.9, "log10_of_the_rate_per_second_with_1_mol_per_L_of_etchant": {"ωB97M-V": 1.9, "PBE0-D3(BJ)": 2.3, "r²SCAN-D4": 3.8, "LC-ωPBE-D3(BJ)": 1.1, "ωB97M-V in C-PCM": 3.0}}], "net_reaction": {"about": "That bond's reaction with the neutral reagent, between separate molecules in the continuum with no explicit water, each at 1 mol/L but for water, which is pure. Against eight measured equilibria, ωB97M-V's net reactions are 28 kJ/mol (109%) too favourable for the four in which HF replaces a borate's OH, and 6 (47%) off on average for the rest.", "smiles": "O + OB(O)O[Si](O)(O)O >> OB(O)O + O[Si](O)(O)O", "free_energy_at_25_C_kJ_per_mol": {"ωB97M-V": -10.5, "PBE0-D3(BJ)": -11.5, "r²SCAN-D4": -11.2, "LC-ωPBE-D3(BJ)": -10.7, "CCSD(T)": -9.6, "ωB97M-V in C-PCM": -9.5}, "energy_without_thermal_terms_by_ωB97M-V_kJ_per_mol": 4.2}, "other_saddles_or_held_points": {"about": "These are the structures' own B3LYP-D4 energies, with no thermal terms, above the reactants' complex. None is on the paths above.", "list": [{"between": ["the products' complex", "an adduct"], "is_a_saddle": true, "energy_kJ_per_mol": 44.9, "changing_bonds_ang": ["O–B 1.76"]}, {"between": ["the products' complex", "intermediate 1"], "is_a_saddle": true, "energy_kJ_per_mol": 64.9, "changing_bonds_ang": ["O–H 1.54", "O–H 1.27", "O–H 1.04", "O–H 1.49", "O–H 1.15", "O–H 1.03"]}, {"between": ["an adduct", "an adduct"], "is_a_saddle": true, "energy_kJ_per_mol": 88.5, "changing_bonds_ang": ["O–H 1.35", "O–H 1.18", "O–H 1.10", "O–H 1.24"]}]}, "starts_in_the_search": 9904, "series": ["B–OSi(OH)₃, with OH or F on the centre, in which what changes is the number of F groups on the centre", "B(OH)₂ bound to a bridge, in which what changes is the group that leaves", "B(OH)₂–OSi(OH)₃ with each etchant"], "structures_ang": {"the separate cluster": ["O 2.422 1.452 0.560", "B 1.533 0.458 0.258", "O 1.956 -0.838 0.142", "O 0.203 0.745 0.060", "Si -1.135 -0.137 -0.262", "O -1.400 -1.011 1.094", "O -0.992 -1.056 -1.603", "O -2.360 0.864 -0.652", "H 2.009 2.328 0.617", "H 2.907 -0.954 0.293", "H -2.158 -1.614 1.121", "H -0.351 -1.783 -1.606", "H -2.633 1.546 -0.021"], "the reactants' complex": ["O 0.740 2.087 -1.493", "Si -0.482 1.243 -0.844", "O -0.790 -0.076 -1.775", "O -1.779 2.222 -0.738", "O -0.017 0.723 0.638", "B -0.410 0.032 1.753", "O 0.626 -0.500 2.502", "O -1.695 -0.143 2.153", "O 2.693 -1.030 0.699", "F -3.464 0.818 0.581", "O -3.204 -1.092 -1.160", "O 1.235 -2.068 -1.508", "O 3.181 1.173 -0.875", "H 1.666 1.782 -1.282", "H -1.661 -0.534 -1.608", "H -2.538 1.795 -0.239", "H 0.333 -1.007 3.274", "H -2.398 0.256 1.554", "H 3.435 -1.523 1.081", "H 2.051 -0.894 1.432", "H -3.409 -0.413 -0.458", "H -3.140 -1.936 -0.687", "H 0.527 -1.402 -1.628", "H 1.752 -1.741 -0.741", "H 3.054 0.408 -0.263", "H 3.691 1.822 -0.367"], "saddle 1": ["O -0.921 0.260 2.250", "Si -0.146 1.433 1.413", "O 1.454 1.183 1.267", "O -0.279 2.822 2.272", "O -0.811 1.615 -0.062", "B -1.533 0.887 -1.013", "O -1.349 1.344 -2.326", "O -2.780 0.337 -0.699", "O -0.467 -2.221 1.275", "F 2.079 -0.248 -0.774", "O -0.474 -0.806 -1.115", "O 2.201 -2.327 0.836", "O 1.484 1.462 -2.786", "H -0.796 -0.679 1.959", "H 1.755 0.654 0.472", "H -1.150 3.072 2.612", "H -1.908 0.881 -2.966", "H -2.881 0.160 0.247", "H -0.863 -3.040 1.608", "H 0.510 -2.387 1.190", "H 0.502 -0.629 -1.059", "H -0.654 -1.403 -0.356", "H 2.230 -1.577 0.185", "H 2.508 -3.104 0.345", "H 1.780 0.856 -2.069", "H 0.509 1.455 -2.705"], "intermediate 1": ["O -1.308 -1.079 2.019", "Si -0.869 0.463 1.677", "O 0.627 0.828 2.222", "O -1.841 1.493 2.501", "O -0.955 0.710 0.068", "B -1.380 -0.140 -1.049", "O -1.486 0.669 -2.226", "O -2.554 -0.932 -0.800", "O 2.129 0.137 -1.518", "F 0.269 -2.601 0.669", "O -0.189 -1.182 -1.313", "O 2.334 -0.954 1.079", "O 0.937 2.489 -0.894", "H -0.738 -1.775 1.577", "H 1.346 0.243 1.860", "H -2.771 1.552 2.237", "H -1.849 0.164 -2.966", "H -2.523 -1.366 0.066", "H 2.676 0.136 -2.318", "H 1.831 1.073 -1.376", "H 0.678 -0.713 -1.481", "H -0.015 -1.824 -0.526", "H 2.437 -0.589 0.175", "H 1.657 -1.666 0.965", "H 1.351 2.915 -0.128", "H 0.204 1.947 -0.518"], "saddle 2": ["O -0.836 -0.221 -1.885", "Si -0.006 1.195 -1.661", "O -0.482 2.323 -2.761", "O 1.569 1.011 -2.015", "O -0.264 1.674 -0.142", "B -1.044 1.194 0.991", "O -2.053 2.119 1.450", "O 0.010 1.001 2.099", "O -0.307 -2.497 0.999", "F 2.745 -0.688 -0.525", "O -1.686 -0.100 0.690", "O 1.615 -0.764 1.706", "O 0.956 -2.436 -1.502", "H -1.360 -0.425 -1.074", "H -1.412 2.593 -2.752", "H 2.081 0.367 -1.436", "H -1.681 3.002 1.583", "H -0.407 0.797 2.951", "H -0.880 -1.700 0.899", "H 0.992 -1.530 1.557", "H 0.083 -2.621 0.102", "H -2.599 -0.125 1.011", "H 2.107 -0.670 0.814", "H 0.842 0.149 1.886", "H 1.702 -1.882 -1.164", "H 0.314 -1.769 -1.822"], "intermediate 2": ["O 2.510 1.277 -0.094", "Si 1.160 1.009 0.785", "O 1.042 2.339 1.733", "O 1.329 -0.353 1.706", "O -0.151 0.811 -0.153", "B -1.293 -0.081 -0.011", "O -0.795 -1.426 0.346", "O -2.218 0.477 0.981", "O -1.474 2.348 2.772", "F -0.812 -0.875 -3.273", "O 3.241 -0.894 -1.515", "O -2.011 -0.205 -1.333", "O 0.915 -2.287 -1.631", "H 2.833 0.502 -0.627", "H 0.162 2.445 2.176", "H 0.648 -1.019 1.465", "H -1.509 -2.039 0.574", "H -2.989 -0.088 1.134", "H -1.965 3.162 2.584", "H -1.832 1.674 2.134", "H 3.883 -1.440 -1.035", "H 2.408 -1.438 -1.543", "H -2.513 0.601 -1.531", "H -1.342 -0.562 -2.409", "H 0.344 -2.054 -0.858", "H 0.428 -1.883 -2.378"], "saddle 3": ["O 0.100 0.984 -3.069", "Si 0.071 0.922 -1.437", "O -0.567 2.338 -0.984", "O 1.570 0.702 -0.786", "O -0.830 -0.367 -0.901", "B -0.144 -1.889 -1.001", "O 0.297 -2.004 -2.367", "O 1.012 -1.875 -0.147", "O -1.169 -2.781 -0.548", "F -2.025 -0.083 1.114", "O 1.592 1.404 1.963", "O 0.201 -1.026 2.415", "O -1.011 2.376 1.654", "H 0.364 0.160 -3.510", "H -0.739 2.471 -0.009", "H 1.685 -0.249 -0.522", "H -0.443 -2.149 -2.972", "H 0.758 -1.713 0.789", "H -1.437 -0.238 0.061", "H -1.951 -2.759 -1.117", "H 1.777 1.284 1.007", "H 2.394 1.785 2.350", "H 0.746 -0.212 2.393", "H -0.668 -0.733 2.065", "H -1.482 1.512 1.621", "H -0.100 2.141 1.937"], "the products' complex": ["O -1.456 -0.630 1.421", "Si -0.870 0.735 2.106", "O 0.672 0.536 2.601", "O -1.829 1.042 3.404", "O -1.034 2.012 1.101", "B -1.195 -0.882 -2.059", "O -1.270 -0.585 -3.404", "O -2.143 -0.381 -1.211", "O 2.082 -0.034 -1.398", "F 0.022 -2.522 0.730", "O -0.138 -1.673 -1.685", "O 2.200 -1.133 1.188", "O 0.570 2.239 -1.047", "H -0.849 -1.424 1.237", "H 1.291 -0.048 2.075", "H -1.794 1.926 3.797", "H -2.006 0.008 -3.613", "H -1.954 -0.505 -0.250", "H 1.379 -0.674 -1.658", "H 1.163 1.461 -1.189", "H 2.750 -0.071 -2.098", "H -0.128 -1.999 -0.735", "H 2.341 -0.716 0.311", "H 1.452 -1.766 1.022", "H 1.166 2.999 -0.966", "H -0.422 2.085 0.320"]}, "run_times": ["search by a learned potential (OrbMol-v2) plus a model of solvation (26 atoms): 696 s on 32 vCPUs (AMD EPYC).", "convergence of saddles, with the descents to their ends, by B3LYP-D4 in C-PCM water, in PySCF, 10 runs (26 atoms): 74 to 3,528 s each on 8 vCPUs (AMD EPYC, Intel Xeon).", "relaxation of the lowest candidates by B3LYP-D4 in C-PCM water, in PySCF, 5 runs (26 atoms): 75 to 508 s each on 8 vCPUs (AMD EPYC, Intel Xeon).", "vibrations by B3LYP-D4 in C-PCM water, in PySCF, 8 runs (13 to 26 atoms): 165 to 1,226 s each on 16 vCPUs (AMD EPYC, Intel Xeon).", "def2-TZVPD single points in PySCF, in four functionals in SMD water, and in ωB97M-V also in C-PCM and a vacuum, 13 runs (3 to 26 atoms): 18 to 1,343 s each on 4 vCPUs (AMD EPYC, Intel Xeon).", "search by a learned potential (OrbMol-v2) plus a model of solvation, 2 runs (13 atoms): 172 to 417 s each on 16 vCPUs (AMD EPYC).", "relaxation of the lowest candidates by B3LYP-D4 in C-PCM water, in PySCF, 5 runs (3 to 13 atoms): 17 to 233 s each on 4 vCPUs (AMD EPYC).", "vibrations by B3LYP-D4 in C-PCM water, in PySCF, 4 runs (3 to 13 atoms): 7 to 176 s each on 4 vCPUs (AMD EPYC).", "search by a learned potential (OrbMol-v2) plus a model of solvation, 3 runs (3 to 9 atoms): 10 to 208 s each on 4 vCPUs (AMD EPYC)."]}